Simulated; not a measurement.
{"formula": "AgNbTeO6", "space_group": "P-31c", "property": "orbital make-up of the electronic states", "method": {"name": "r²SCAN, with Löwdin's projections of the states", "program": "our DFT code", "known_error": "In our tests on 61 crystals, our DFT code and VASP agreed within 0.05 eV on a centre and 1 point on a share nine times in ten, but another choice of orbitals often changes a share by 10 to 60% of itself, and typically moves a centre by 0.1 eV, or by 0.3 for an early metal's d and 0.7 for a metal's p."}, "notes": ["Our DFT code projects the states on free atoms' orbitals, made orthogonal by Löwdin's method, and our own script averages over energy, so counts and shares are approximate.", "A shell's centre is the mean energy of the middle 80% of its filled states, over all its element's atoms, and its marks are the means around their 10% and 90% points. Its count includes its share of the bonds, so a formally empty shell has one too.", "What a shell has below the lowest energy that is counted, as in the 2s bands of N, O and F, is left out, so its count can be short.", "Energies are from the valence-band top, and states are counted down to −12 eV, or −17 for Te 5s. A shell may have gaps between its marks, so its centre is a mean and needn't be a level. Weight in a distant band can pull a mark far out, and the centre too.", "The shares of the highest filled and the lowest empty state are means over any states that are degenerate with them. Those within 0.3 eV can differ, since a flatter band nearby can outweigh that state.", "The rest of the states lies in shells that aren't named, such as most elements' outer s, or in no orbital, as between the atoms. Most metals' empty p shells aren't projected on, so their neighbours' counts and shares take in part of that weight.", "These states are calculated without spin–orbit coupling, which would split Te 5p.", "The remaining notes are on the crystal's structure and ground state.", "r²SCAN puts Cu's and Ag's filled d levels too high, so such a compound's gap is typically 0.8 to 1.5 eV too narrow, and can close."], "values": {"filled_shells": {"Ag 4d": {"electrons_per_atom": 9.9, "centre_eV": -1.1, "lower_mark_eV": -2.8, "upper_mark_eV": -0.3}, "Nb 4d": {"electrons_per_atom": 2.5, "centre_eV": -4.98, "lower_mark_eV": -7.1, "upper_mark_eV": -2.7}, "Te 5s": {"electrons_per_atom": 0.7, "centre_eV": -10.54, "lower_mark_eV": -10.7, "upper_mark_eV": -8.6}, "Te 5p": {"electrons_per_atom": 1.2, "centre_eV": -6.77, "lower_mark_eV": -7.2, "upper_mark_eV": -4.7}, "O 2p": {"electrons_per_atom": 4.9, "centre_eV": -3.82, "lower_mark_eV": -6.7, "upper_mark_eV": -2.1}}, "shares_within_0.3_eV_of_the_valence_band_top_percent": {"Ag 4d": 69, "O 2p": 27, "Nb 4d": 1, "the rest": 3}, "shares_within_0.3_eV_of_the_conduction_band_bottom_percent": {"Nb 4d": 45, "O 2p": 23, "Te 5s": 18, "Ag 4d": 1, "the rest": 13}, "shares_of_the_highest_filled_state_percent": {"Ag 4d": 64, "O 2p": 33, "the rest": 2}, "shares_of_the_lowest_empty_state_percent": {"Nb 4d": 49, "O 2p": 20, "Te 5s": 19, "the rest": 13}}, "structure": {"cell": {"a": 5.298, "c": 10.131}, "sites": [["Ag", "2b", 0, 0, 0], ["Nb", "2c", "1/3", "2/3", 0.25], ["Te", "2d", "2/3", "1/3", 0.25], ["O", "12i", 0.0096, 0.3876, 0.6441]], "relaxed_in": "r²SCAN", "starting_structure": "a calculated one from the Alexandria database"}, "ground_state": {"method": "r²SCAN", "program": "our DFT code", "energy_above_hull_meV_per_atom": 37, "magnetic_order": "none"}, "run_times": {"this_property": ["Our DFT code, r²SCAN single point with density of states (18 atoms, 147 k-points, 864-point k-mesh for the density of states): 15 s on 16 vCPUs (AMD EPYC)."]}}